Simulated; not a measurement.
{"formula": "La2Pd2Si3", "space_group": "Cmcm", "property": "relaxed structure and formation energy", "method": {"name": "r²SCAN", "program": "dft", "known_error": "On alloys and other crystals with few anions or none in our tests, it missed measured formation enthalpies by 0.05 eV per atom and volumes by 1.5% on average. Its competing phases and elements may have used any of our builds. Put on one zero, their energies agreed within 0.13 meV per atom in nine of ten, but about one magnetic run in fifty ended in another state."}, "notes": ["A learned potential took the relaxation's first steps, and DFT finished it. No distortion of lower symmetry was looked for, except any that an order of spins or orbitals brings, so the crystal may be unstable against one.", "The hull is built from a list of measured and predicted phases of these elements, in the same method. Most of those were relaxed by a learned potential and then loosely by DFT, which in a few left the potential's cell as it was.", "In our tests the cohesive energies of 22 transition metals missed by 0.4 eV per atom on average, and a compound carries its elements' errors in proportion.", "The states at the Fermi level are averaged over about 0.1 eV.", "A label such as La1 counts that element's sites, in the structure's order.", "The formation energy is relative to double hcp La, fcc Pd (ferromagnetic in r²SCAN, unlike the real metal; the moments lower that metal by about 10 meV per Pd atom) and diamond Si.", "Our list of phases has no other structure of this formula, so none was compared."], "structure": {"cell": {"a": 4.382, "b": 18.427, "c": 6.993}, "sites": [["La", "4c", 0, 0.0557, 0.25], ["La", "4c", 0, 0.8442, 0.25], ["Pd", "8f", 0, 0.3053, 0.5481], ["Si", "4c", 0, 0.2242, 0.25], ["Si", "8f", 0, 0.4417, 0.0744]], "relaxed_in": "r²SCAN", "before_relaxation": {"source": "a calculated one from the Alexandria database", "space_group": "Cmcm", "cell": {"a": 4.38, "b": 18.397, "c": 7.023}, "sites": [["La", "4c", 0, 0.0552, 0.25], ["La", "4c", 0, 0.8445, 0.25], ["Pd", "8f", 0, 0.3065, 0.5481], ["Si", "4c", 0, 0.224, 0.25], ["Si", "8f", 0, 0.4415, 0.0741]]}}, "values": {"formation_energy_eV_per_atom": -0.885, "energy_above_hull_meV_per_atom": 98, "cohesive_energy_eV_per_atom": 5.18, "band_gap_eV": 0.0, "states_at_fermi_level_per_eV_per_atom": 0.43, "unenhanced_sommerfeld_coefficient_mJ_per_K2_per_mol_of_atoms": 1.01, "density_g_per_cm3": 6.76, "volume_Å3_per_atom": 20.17, "magnetic_order": "none", "dimensions_of_bonding": 3, "is_polar": false, "nearest_neighbours_Å": {"Si–Si": 2.39, "Pd–Si": 2.56, "La–Si": 3.09}, "neighbours": {"La1": "9 Si (1 at 3.11, 4 at 3.15 and 4 at 3.27 Å), 4 Pd at 3.65 Å and 5 La (1 at 3.90, 2 at 3.95 and 2 at 4.05 Å)", "La2": "6 Si (4 at 3.09 and 2 at 3.11 Å), 6 Pd (2 at 3.10 and 4 at 3.11 Å) and 3 La (1 at 3.90 and 2 at 3.95 Å) [2 more Si at 3.72 Å]", "Pd": "4 Si (1 at 2.56 and 3 at 2.66 Å), 3 Pd (1 at 2.82 and 2 at 3.07 Å) and 5 La (1 at 3.10, 2 at 3.11 and 2 at 3.65 Å)", "Si1": "6 Pd (2 at 2.56 and 4 at 2.66 Å) and 3 La at 3.11 Å [2 more La at 3.72 Å]", "Si2": "2 Si at 2.39 and 2.46 Å, 1 Pd at 2.66 Å and 6 La (2 at 3.09, 2 at 3.15 and 2 at 3.27 Å)"}, "lowest_mixture_of_other_formulas": [{"formula": "La2Pd3Si3", "space_group": "Pmmn", "share_of_atoms": 0.571, "formation_energy_eV_per_atom": -0.981, "structure_is_from": "OQMD"}, {"formula": "La2PdSi3", "space_group": "P6/mmm", "share_of_atoms": 0.429, "formation_energy_eV_per_atom": -0.984, "structure_is_by_analogy": true}], "energy_above_that_mixture_meV_per_atom": 98}, "notes_on_the_results": {"notes": ["No lower state came from starting with parallel or opposed spins."]}, "run_times": {"relaxation_and_ground_state": ["The learned potential PET-MAD, first guess at the structure, which DFT may not use (14 atoms): 12 s on 4 vCPUs (Intel Xeon).", "r²SCAN single point, 7 runs (14 atoms): from 18 s (120 k-points, light settings) to 70 s (120 k-points, spin-polarised, light settings) on 4 vCPUs (Intel Xeon), summing to 5.3 min.", "r²SCAN single point, 4 runs: from 9 s (14 atoms, 120 k-points, spin-polarised, light settings) to 14 s (28 atoms, 60 k-points, spin-polarised, light settings) on 16 vCPUs, summing to 48 s.", "r²SCAN relaxation (14 atoms, 162 k-points, 5 steps): 13 s on 16 vCPUs (AMD EPYC).", "r²SCAN single point with band energies (14 atoms, 162 k-points, bands at 166 k-points): 13 s on 16 vCPUs (AMD EPYC).", "Together these used 42 vCPU-minutes."]}}